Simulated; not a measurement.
{"formula": "BaSnS3", "space_group": "Pnma", "property": "surface energy and band edges", "of": {"face": "(0 1 1)", "termination": "S, with Sn at 0.58 Å beneath it as cut"}, "method": {"name": "r²SCAN+rVV10 on a slab, with HSE06 for the band edges that are marked so", "program": "dft", "known_error": "In our tests on ten faces, ionisation energies were on average 0.4 eV off in HSE06 and 0.8 in r²SCAN, and up to 1.1 and 1.7 too low (MgO), and seven faces' affinities 0.3 and 0.4 eV off on average, and up to 0.9 and 1.2; the surface energy is untested."}, "notes": ["The band edges are the crystal's own, and leave out the face's states in the gap.", "The cut breaks 9.3 Ba–S (3.17 to 3.26 Å) and 6.2 Sn–S (2.60 to 2.66 Å) bonds per nm², for the two new faces together.", "The slab is bare and stoichiometric. A learned potential (PET-OMat) chose its cut and starting positions, from which r²SCAN+rVV10 relaxed it, with its middle held. A reconstruction may have been missed.", "The values leave out spin–orbit coupling.", "The remaining notes are on the crystal's structure and ground state.", "The gap in r²SCAN+rVV10 is typically 20 to 30% too narrow, by our tests."], "values": {"surface_energy_J_per_m2": 0.58, "ionisation_energy_eV": 5.79, "electron_affinity_eV": 4.64, "ionisation_energy_hse06_eV": 6.13, "electron_affinity_hse06_eV": 4.44, "gap_at_face_eV": 0.94, "filled_surface_states_above_valence_top_eV": 0.22, "tensile_surface_stress_averaged_over_directions_N_per_m": 0.5, "outer_atoms_move_out_from_slab_middle_A": {"S": 0.31}}, "structure": {"cell": {"a": 8.533, "b": 3.933, "c": 14.56}, "sites": [["Ba", "4c", 0.0775, 0.25, 0.174], ["Sn", "4c", 0.3322, 0.25, 0.9427], ["S", "4c", 0.21, 0.25, 0.7903], ["S", "4c", 0.3387, 0.25, 0.5025], ["S", "4c", 0.4719, 0.25, 0.1011]], "relaxed_in": "r²SCAN+rVV10", "starting_structure": "a calculated one from the Materials Project", "slab": {"atoms": 100, "thickness_A": 19.0, "surface_cell": {"a": 8.53, "b": 15.08, "gamma": 90.0}}}, "ground_state": {"method": "r²SCAN+rVV10", "program": "dft", "energy_above_hull_meV_per_atom": 0, "magnetic_order": "none"}, "notes_on_the_results": {"notes": ["Another cut of this face gives 0.61 J/m²."]}, "run_times": {"this_property": ["The learned potential PET-OMat, first guess at the structure, which DFT may not use (20 atoms): 8 s on 4 vCPUs (Intel Xeon).", "The learned potential PET-OMat, screening and relaxations of candidate slabs, 3 runs (at most 128 atoms): from 33 s (1 face) to 6.7 min (15 faces) on 16 vCPUs, summing to 8.7 min.", "r²SCAN+rVV10 relaxation in a fixed cell (60 atoms, 4 k-points, cell with vacuum, 7 steps): 5 s on one H100 GPU.", "r²SCAN+rVV10 relaxation in a fixed cell, 9 runs (cell with vacuum): from 16 s (20 atoms, 10 k-points, 5 steps) to 3.5 min (100 atoms, 4 k-points, 11 steps) on 16 vCPUs (AMD EPYC), summing to 13 min.", "r²SCAN+rVV10 single point, 14 runs: from 9 s (20 atoms, 18 k-points, cell with vacuum) to 2.0 min (120 atoms, 6 k-points, cell with vacuum) on 16 vCPUs (AMD EPYC), summing to 9.6 min.", "r²SCAN+rVV10 single point, 5 runs: from 18 s (20 atoms, 36 k-points) to 1.7 min (60 atoms, 6 k-points, cell with vacuum) on 4 vCPUs, summing to 3.5 min.", "r²SCAN+rVV10 single point with band energies, 5 runs (cell with vacuum): from 45 s (40 atoms, 18 k-points, bands at 26 k-points) to 3.7 min (120 atoms, 6 k-points, bands at 14 k-points) on 16 vCPUs (AMD EPYC), summing to 13 min.", "r²SCAN+rVV10 single point with band energies, 2 runs (20 atoms, bands at 1 k-point): 17 s (24 k-points) and 19 s (32 k-points) on 4 vCPUs (AMD EPYC).", "HSE06 single point with band energies (20 atoms, 32 k-points, bands at 4 k-points): 47 s on 32 vCPUs (Intel Xeon).", "HSE06 single point, 4 runs (2 k-points, cell with vacuum): from 26 min (60 atoms) to 35 min (80 atoms) on 32 vCPUs, summing to 2.1 h.", "HSE06 single point (20 atoms, 8 k-points, cell with vacuum): 3.1 min on 16 vCPUs (AMD EPYC).", "Together these used 79 vCPU-hours and 5 s of an H100.", "These runs were for 5 cuts of its faces together."]}}